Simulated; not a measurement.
{"material": "amorphous Sb₁₁Ge₆Se₇₃Te₁₀", "family": "infrared chalcogenide glasses", "design": {"base": "Se", "second": "Te", "second_percent": 10, "third": "Sb", "third_percent": 11, "fourth": "Ge", "fourth_percent": 6}, "nominal_atomic_percent": {"Ge": 6.0, "Sb": 11.0, "Se": 73.0, "Te": 10.0}, "method": "One cell of this glass, which learned potentials quenched from the melt and DFT then relaxed. One cell's values scatter about the glass's. The melts were cooled under a load, which was chosen to bring six trial glasses near their measured densities. So fast a quench leaves more disorder than a real glass has, and the composition may really crystallise or unmix. VASP then calculated the cells in r²SCAN+rVV10 at one k-point, without spin. A cell counts as relaxed if no force is over 0.15 eV/Å. A learned potential proposes how the ions follow a strain or a field, and directions in which it slides are pinned. That can leave one cell's modulus a fifth too high. The moduli are Voigt's averages, an upper bound. Neighbours are counted within 0.4 Å of the sum of their covalent radii but not across four-membered rings, and their means are over the atoms. The mean bond length averages each kind of bond's median. The formation energy is from the elements' crystals and molecules, whose runs had their own cutoff and k-meshes, with no correction. The electrons' responses are plain r²SCAN's. The spectrum is of independent electrons on a finer mesh, with the empty bands raised by HSE06's shift. Tauc's line is fitted where α is 100,000 to 400,000 per cm. The index is at 1550 nm, from that spectrum alone. The index leaves out the defects' absorption, below the Tauc gap or under 0.25 eV in r²SCAN. A nearly gapless cell's index can be a fifth from the others'.", "check_against_measurements": {"summary": "Against measurements on chalcogenide films and glasses, this method's mean error, and its root-mean-square error in a change, were: density 3% low and 4% (32 cases, and 1 with no value); Young's modulus 14% low and 20% (32 cases); index 7% high and 11% (18 cases); dielectric constant κ 4% high and 24% (8 cases, and 2 with no value); Tauc gap 22% low and 29% (27 cases). Over amorphous materials of all sorts, they were 1% high and 2% for 50 bond lengths, and 1% high and 13% for 53 coordination numbers. Between like materials the Tauc gap did no better than predicting no change. There were too few cases to judge dielectric constant κ. No formation energy or thermal conductivity was compared.", "properties": {"density": {"bar": "met", "least_change_taken_as_resolved": "10%"}, "Young's modulus": {"bar": "missed, with an error in a change of 20%, against a bar of 13% and 44% for predicting no change", "least_change_taken_as_resolved": "22%"}, "refractive index": {"bar": "missed, with an error in a change of 11%, against a bar of 3.5% and 22% for predicting no change", "least_change_taken_as_resolved": "13%"}, "mean bond length": {"bar": "missed, with an error in a change of 2.7% among films, against a bar of 2% and 22% for predicting no change", "least_change_taken_as_resolved": "4%"}, "mean coordination number": {"bar": "missed, with an error in a change of 13% (15% among films), against a bar of 10% and 69% for predicting no change", "least_change_taken_as_resolved": "17%"}}, "failed": {"Tauc gap, between like materials": "an error in a change of 29%, against a bar of 9% and 24% for predicting no change"}}, "atoms_in_the_cell": {"Ge": 6, "Sb": 12, "Se": 74, "Te": 10}, "density_g_per_cm3": 4.582, "youngs_modulus_gpa": 12.806, "mean_coordination": 2.314, "mean_bond_length_angstrom": 2.505, "formation_energy_ev_per_atom": -0.032, "bulk_modulus_gpa": 11.449, "shear_modulus_gpa": 4.874, "failures": [], "structure_from_the_learned_potential": {"cubic_cell_side_angstrom": 14.676, "positions_angstrom": {"Ge": [[3.123, 6.898, 13.612], [4.83, 2.214, 5.483], [4.167, 11.849, 9.61], [10.568, 13.422, 11.731], [3.603, 13.179, 12.982], [11.369, 3.133, 4.514]], "Sb": [[0.345, 8.052, 1.95], [2.574, 1.951, 2.94], [5.17, 4.356, 12.905], [7.082, 12.436, 12.626], [12.02, 9.492, 0.563], [13.301, 12.315, 2.983], [3.97, 9.422, 6.609], [4.92, 14.052, 6.891], [8.395, 9.797, 0.374], [12.336, 1.218, 7.476], [0.569, 9.244, 12.774], [11.137, 4.223, 0.702]], "Se": [[7.152, 9.668, 5.182], [1.866, 14.159, 11.712], [5.519, 14.547, 13.13], [10.928, 11.169, 3.103], [8.94, 14.503, 8.687], [10.281, 14.379, 6.72], [3.106, 4.651, 14.441], [3.722, 6.389, 9.011], [14.195, 14.06, 7.454], [14.263, 10.947, 1.005], [13.68, 7.526, 9.504], [5.24, 6.892, 12.489], [6.528, 3.159, 1.926], [4.675, 4.412, 2.63], [5.426, 4.97, 8.327], [9.29, 13.39, 13.708], [3.333, 3.416, 11.246], [4.483, 11.225, 3.243], [9.725, 11.812, 10.188], [6.945, 2.236, 10.577], [9.856, 7.306, 0.248], [7.679, 12.724, 3.357], [4.919, 4.549, 5.0], [12.377, 5.309, 4.574], [6.364, 8.527, 1.378], [5.123, 14.021, 9.516], [13.658, 3.629, 0.058], [2.001, 11.923, 8.64], [5.623, 10.52, 8.302], [8.444, 3.691, 9.569], [4.95, 0.927, 3.528], [10.37, 2.43, 13.685], [9.676, 7.228, 2.578], [3.864, 13.1, 1.962], [12.843, 13.217, 12.211], [12.377, 8.357, 2.844], [10.473, 2.442, 2.455], [7.294, 6.766, 2.667], [1.346, 4.291, 6.983], [8.037, 9.163, 12.487], [2.789, 8.547, 0.527], [12.563, 14.378, 1.533], [12.903, 12.472, 8.61], [13.749, 9.611, 10.606], [14.345, 3.831, 2.311], [13.939, 4.278, 8.014], [12.842, 9.251, 6.404], [9.88, 13.37, 3.12], [10.277, 0.745, 10.391], [9.611, 2.992, 6.148], [12.989, 1.489, 5.008], [4.092, 11.094, 11.846], [11.208, 6.069, 6.501], [7.548, 7.543, 9.308], [6.598, 1.459, 6.86], [2.588, 12.192, 0.223], [7.722, 4.766, 0.578], [9.061, 5.293, 5.981], [6.367, 11.499, 0.215], [3.222, 11.606, 5.267], [9.122, 8.513, 5.752], [1.306, 8.288, 4.522], [1.986, 9.586, 8.319], [2.966, 1.193, 6.632], [13.536, 7.69, 14.007], [2.248, 6.462, 7.151], [8.136, 3.214, 13.415], [0.222, 0.075, 1.371], [3.052, 1.271, 0.541], [1.26, 5.535, 2.373], [7.509, 11.963, 5.586], [12.157, 4.239, 11.32], [1.619, 7.128, 11.776], [1.061, 14.547, 3.631]], "Te": [[10.357, 9.734, 11.571], [4.673, 2.612, 9.28], [8.293, 5.792, 11.056], [0.767, 1.295, 13.254], [0.169, 10.38, 5.28], [13.436, 0.981, 11.301], [14.529, 3.917, 10.544], [11.435, 6.542, 10.227], [9.466, 8.932, 8.306], [11.588, 11.486, 6.639]]}}, "structure_relaxed_by_dft": {"cubic_cell_side_angstrom": 14.839, "positions_angstrom": {"Ge": [[3.151, 6.725, 13.885], [5.017, 2.412, 5.268], [4.236, 12.099, 9.447], [10.522, 13.517, 11.891], [3.753, 13.375, 12.837], [11.55, 3.19, 4.894]], "Sb": [[0.399, 8.068, 1.885], [2.807, 2.161, 2.69], [4.577, 3.71, 13.279], [7.142, 12.321, 12.716], [12.252, 9.515, 0.598], [13.461, 12.366, 3.124], [4.037, 9.667, 6.423], [4.91, 14.476, 6.817], [8.456, 9.792, 0.366], [12.39, 1.291, 7.97], [0.817, 9.377, 12.985], [11.345, 4.008, 0.948]], "Se": [[7.203, 9.825, 5.036], [2.423, 0.1, 11.641], [5.777, 14.514, 13.206], [11.071, 11.063, 2.969], [8.875, 0.041, 8.991], [10.371, 14.65, 7.114], [2.39, 4.517, 14.396], [3.673, 6.55, 8.652], [14.278, 14.264, 7.987], [14.61, 10.867, 1.288], [13.931, 7.619, 9.836], [5.379, 6.211, 13.269], [6.502, 3.386, 1.232], [4.888, 4.666, 2.322], [5.334, 5.053, 8.044], [9.298, 13.268, 13.895], [3.046, 3.955, 11.036], [4.478, 11.407, 2.97], [9.653, 12.0, 10.259], [6.703, 2.598, 10.796], [10.17, 7.383, 0.215], [7.795, 12.74, 3.044], [5.306, 4.717, 4.674], [12.504, 5.404, 4.811], [6.58, 8.39, 1.444], [5.128, 14.3, 9.432], [13.808, 3.098, 0.557], [2.056, 12.121, 8.497], [5.693, 10.828, 8.077], [8.303, 3.792, 9.615], [5.119, 1.043, 3.377], [10.352, 2.109, 14.303], [10.006, 7.151, 2.565], [3.749, 13.316, 1.69], [12.804, 13.256, 12.359], [12.675, 8.188, 2.776], [10.509, 2.498, 2.894], [7.648, 6.664, 2.676], [1.046, 4.093, 7.588], [8.209, 9.136, 12.602], [2.926, 8.296, 0.793], [12.985, 14.537, 1.747], [12.948, 12.549, 8.829], [14.139, 9.729, 10.871], [14.421, 3.927, 2.698], [13.871, 4.355, 8.728], [12.901, 9.537, 6.241], [10.055, 13.24, 2.818], [10.109, 0.83, 10.812], [9.853, 3.138, 6.584], [13.133, 1.532, 5.506], [4.134, 11.284, 11.666], [11.362, 6.304, 6.7], [7.493, 7.795, 9.294], [6.63, 1.658, 6.846], [2.615, 12.354, 14.676], [8.162, 4.946, 0.372], [9.248, 5.419, 6.271], [6.256, 11.243, 0.053], [3.284, 11.81, 5.034], [9.146, 8.675, 5.732], [1.298, 8.476, 4.465], [2.112, 9.789, 8.222], [3.062, 1.562, 6.436], [14.015, 7.706, 14.226], [1.946, 6.204, 7.075], [8.705, 3.528, 13.348], [0.512, 14.199, 1.931], [3.258, 1.192, 0.394], [1.202, 5.564, 2.428], [7.554, 12.133, 5.31], [11.913, 4.531, 11.818], [2.175, 7.531, 11.861], [1.302, 0.343, 3.917]], "Te": [[10.409, 9.912, 11.567], [4.502, 2.875, 9.317], [8.369, 6.033, 10.932], [0.787, 0.931, 13.456], [0.245, 10.529, 5.318], [13.44, 0.955, 11.753], [14.318, 4.015, 11.327], [11.574, 6.818, 10.5], [9.43, 9.13, 8.255], [11.696, 11.785, 6.716]]}}, "run_times": ["melt and quench on a learned NEP in LAMMPS, and an anneal on PET-MAD-S 1.6, 6 runs (97 to 102 atoms): 1,037 to 1,160 s each on 4 vCPUs (AMD EPYC).", "r²SCAN+rVV10 relaxation in VASP, 6 runs (97 to 102 atoms): 771 to 2,052 s each on 16 vCPUs (AMD EPYC, Intel Xeon).", "r²SCAN response to a field in VASP, 2 runs (97 to 102 atoms): 2,797 to 4,139 s each on 16 vCPUs (AMD EPYC).", "r²SCAN+rVV10 force constants in VASP, 2 runs (97 to 102 atoms): 708 to 983 s each on 16 vCPUs (AMD EPYC).", "r²SCAN+rVV10 elastic constants in VASP, 6 runs (97 to 102 atoms): 711 to 3,137 s each on 16 vCPUs (AMD EPYC, Intel Xeon).", "HSE06 levels in VASP, 4 runs (97 to 102 atoms): 206 to 325 s each on 16 vCPUs (AMD EPYC, Intel Xeon).", "r²SCAN optical spectrum in VASP, 4 runs (97 to 102 atoms): 402 to 988 s each on 16 vCPUs (AMD EPYC, Intel Xeon).", "r²SCAN response to a field in VASP, with no result, 2 runs: 118 to 8,631 s each on 16 vCPUs (AMD EPYC)."]}